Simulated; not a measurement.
{"formula": "Na4SiS4", "space_group": "P-42_1c", "property": "relaxed structure and formation energy", "method": {"name": "r²SCAN", "program": "dft", "known_error": "On compounds other than oxides and halides in our tests, it missed measured formation enthalpies by 0.06 eV per atom and volumes by 1.6% on average. Its competing phases and elements may have used any of our builds. Put on one zero, their energies agreed within 0.13 meV per atom in nine of ten, but about one magnetic run in fifty ended in another state."}, "notes": ["A learned potential took the relaxation's first steps, and DFT finished it. No distortion of lower symmetry was looked for, except any that an order of spins or orbitals brings, so the crystal may be unstable against one.", "The hull is built from a list of measured and predicted phases of these elements, in the same method. Most of those were relaxed by a learned potential and then loosely by DFT, which in a few left the potential's cell as it was.", "The formation energy is relative to bcc Na, diamond Si and orthorhombic S₈.", "The gap in r²SCAN is typically 20 to 30% too narrow, by our tests."], "values": {"formation_energy_eV_per_atom": -1.261, "energy_above_hull_meV_per_atom": 9, "cohesive_energy_eV_per_atom": 3.57, "band_gap_eV": 3.45, "gap_is_direct": true, "least_direct_gap_eV": 3.45, "density_g_per_cm3": 2.08, "volume_Å3_per_atom": 22.05, "magnetic_order": "none", "dimensions_of_bonding": 3, "is_polar": false, "nearest_neighbours_Å": {"Si–S": 2.14, "Na–S": 2.77}, "neighbours": {"Na": "5 S at 2.77 to 3.15 Å", "Si": "4 S at 2.14 Å [SiS₄ tetrahedron]", "S": "1 Si at 2.14 Å and 5 Na at 2.77 to 3.15 Å"}, "shortest_distances_of_other_pairs_Å": {"Na–Na": 3.36, "Na–Si": 3.48}, "lowest_mixture_of_other_formulas": [{"formula": "Na6Si2S7", "space_group": "C2/c", "share_of_atoms": 0.833, "formation_energy_eV_per_atom": -1.249, "structure_is_by_analogy": true}, {"formula": "Na2S", "space_group": "Fm-3m", "share_of_atoms": 0.167, "formation_energy_eV_per_atom": -1.274, "structure_is_from": "the Materials Project"}], "energy_above_that_mixture_meV_per_atom": -8}, "structure": {"cell": {"a": 7.64, "c": 6.801}, "sites": [["Na", "8e", 0.0911, 0.2998, 0.4703], ["Si", "2a", 0, 0, 0], ["S", "8e", 0.0839, 0.7829, 0.8237]], "relaxed_in": "r²SCAN", "before_relaxation": {"source": "a guess, made by putting other elements into another crystal's structure, and relaxing or resizing it with learned potentials", "space_group": "P-42_1c", "cell": {"a": 7.643, "c": 6.79}, "sites": [["Na", "8e", 0.0899, 0.2998, 0.4699], ["Si", "2a", 0, 0, 0], ["S", "8e", 0.0842, 0.7821, 0.8245]]}}, "notes_on_the_results": {"notes": ["Through its 5 S, Na shares edges with 5 Na and 1 Si, and corners with 10 Na (Na–S–Na 102 to 154°) and 3 Si. Through its 4 S, Si shares edges with 4 Na, and corners with 12 Na.", "The crystal lies 9 meV per atom above another structure of this formula, one built by analogy with a form of Na₄SiSe₄, in space group Pnma. That structure has a formation energy of −1.270 eV per atom and 22.8 Å³ per atom, and is listed with 36 atoms in its primitive cell. On its own mesh of k-points, that structure's gap is 3.6 eV in r²SCAN.", "The relaxed crystal is itself among the listed phases, one built by analogy with a form of Na₄SnS₄.", "No moments survive from a start with parallel spins.", "The band gap is direct, at Γ."]}, "run_times": {"relaxation_and_ground_state": ["The learned potential PET-MAD, first guess at the structure, which DFT may not use (18 atoms): 12 s on 4 vCPUs (AMD EPYC).", "r²SCAN single point, 2 runs (18 atoms): 12 s (36 k-points, spin-polarised) and 12 s (96 k-points) on 4 vCPUs (AMD EPYC).", "r²SCAN relaxation (18 atoms, 36 k-points, 5 steps): 11 s on 4 vCPUs (AMD EPYC).", "r²SCAN single point with band energies, 2 runs (18 atoms, 36 k-points): 15 s (bands at 3 k-points) and 39 s (bands at 24 k-points) on 4 vCPUs (Intel Xeon).", "Together these used 6.7 vCPU-minutes."]}}